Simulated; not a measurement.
{"formula": "C13H14O5", "space_group": "P2_1", "property": "spin–orbit splittings at the band edges", "method": {"name": "r²SCAN with spin–orbit coupling", "program": "dft", "known_error": "In our tests on 11 semiconductors with no atom heavier than tellurium, r²SCAN's split-off energies were typically 5% under the measured ones (in Carrier and Wei, arXiv:cond-mat/0403409), while its gaps are usually too narrow, and its spin splittings have had only one test against measurement (Sakano et al., arXiv:1205.3005)."}, "notes": ["The bands, and so the gap, were made self-consistent with spin–orbit coupling, with no atom moved.", "Coordinates of k are in the reciprocal axes of the conventional cell.", "The remaining notes are on the crystal's structure and ground state.", "In a crystal of molecules, the gap in r²SCAN+rVV10 was typically 35 to 45% narrower than by G₀W₀ in our tests."], "structure": {"cell": {"a": 6.155, "b": 7.005, "c": 12.614, "beta": 95.65}, "sites": [["C", "2a", 0.0079, -0.0226, 0.4447], ["C", "2a", 0.0384, 0.5929, 0.6445], ["C", "2a", 0.0784, 0.3265, 0.2218], ["C", "2a", 0.1258, 0.2023, 0.3175], ["C", "2a", 0.1373, 0.6064, 0.1458], ["C", "2a", 0.2188, 0.9716, 0.4952], ["C", "2a", 0.2381, 0.8051, 0.1605], ["C", "2a", 0.2741, 0.4586, 0.092], ["C", "2a", 0.3379, 0.1944, 0.3676], ["C", "2a", 0.3844, 0.0789, 0.4564], ["C", "2a", 0.408, 0.1862, 0.74], ["C", "2a", 0.4871, 0.7988, 0.1648], ["C", "2a", 0.4818, 0, 0.8894], ["H", "2a", 0.0243, 0.1215, 0.8985], ["H", "2a", 0.0895, 0.8067, 0.8148], ["H", "2a", 0.119, 0.3916, 0.5251], ["H", "2a", 0.2025, 0.599, 0.6849], ["H", "2a", 0.1851, 0.0498, 0.0881], ["H", "2a", 0.193, 0.8623, 0.2363], ["H", "2a", 0.2248, 0.448, 0.0068], ["H", "2a", 0.2531, 0.8843, 0.5657], ["H", "2a", 0.2401, 0.231, 0.7163], ["H", "2a", 0.3863, 0.9023, 0.9336], ["H", "2a", 0.4477, 0.443, 0.8416], ["H", "2a", 0.4623, 0.2799, 0.335], ["H", "2a", 0.451, 0.5731, 0.504], ["H", "2a", 0.4961, 0.6922, 0.3283], ["O", "2a", 0.1151, 0.5197, 0.247], ["O", "2a", 0.1474, 0.9161, 0.0733], ["O", "2a", 0.2261, 0.283, 0.143], ["O", "2a", 0.4038, 0.9943, 0.7796], ["O", "2a", 0.448, 0.1889, 0.9233]], "relaxed_in": "r²SCAN+rVV10", "starting_structure": "a measured one from the Crystallography Open Database"}, "values": {"r²SCAN_gap_without_the_coupling_eV": 4.12, "r²SCAN_gap_with_the_coupling_eV": 4.12, "valence_top_at": "zone-boundary point k = (0.5, 0, −0.5)", "conduction_bottom_at": "zone-boundary point k = (0, 0, 0.5)", "valence_spin_splitting_meV": 0, "valence_spin_splitting_coefficient_α_eV_Å": "under 0.05", "conduction_spin_splitting_meV": 0, "conduction_spin_splitting_coefficient_α_eV_Å": "under 0.05"}, "ground_state": {"method": "r²SCAN+rVV10", "program": "dft", "energy_above_hull_meV_per_atom": 249, "magnetic_order": "none"}, "notes_on_the_results": {"notes": ["Without the coupling, neither edge is a threefold level that lies clear of the other bands, so no split-off energy is given.", "Spins at the valence edge: the band's two branches lie within 1 meV of each other. Near the zone-boundary point k = (0.5, 0, −0.5) they have no splitting that is linear in k, or one with a coefficient under 0.05 eV Å.", "Spins at the conduction edge: the band's two branches lie within 1 meV of each other. Near the zone-boundary point k = (0, 0, 0.5) they have no splitting that is linear in k, or one with a coefficient under 0.05 eV Å.", "The remaining notes are on the crystal's structure and ground state.", "Its volume ends 7% smaller than in the measured structure from which it began. The calculation leaves out thermal and zero-point expansion."]}, "run_times": {"this_property": ["r²SCAN single point, 2 runs (64 atoms): 13 s (24 k-points) and 18 s (72 k-points) on 16 vCPUs.", "r²SCAN single point with band energies, 2 runs (64 atoms, 24 k-points): 14 s (bands at 30 k-points) and 49 s (bands at 56 k-points) on 16 vCPUs.", "r²SCAN+SOC single point with band energies (64 atoms, 24 k-points, with a search for the band edges over many further k-points): 3.1 min on 16 vCPUs (Intel Xeon).", "Together these used 75 vCPU-minutes."]}}